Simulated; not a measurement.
{"formula": "CuZn4", "space_group": "Cm", "property": "relaxed structure and formation energy", "method": {"name": "r²SCAN", "program": "dft", "known_error": "On alloys and other crystals with few anions or none in our tests, it missed measured formation enthalpies by 0.05 eV per atom and volumes by 1.5% on average. Its competing phases and elements may have used any of our builds. Put on one zero, their energies agreed within 0.13 meV per atom in nine of ten, but about one magnetic run in fifty ended in another state."}, "notes": ["The hull is built from a list of measured and predicted phases of these elements, in the same method. Most of those were relaxed by a learned potential and then loosely by DFT, which in a few left the potential's cell as it was.", "In our tests the cohesive energies of 22 transition metals missed by 0.4 eV per atom on average, and a compound carries its elements' errors in proportion.", "The states at the Fermi level are averaged over about 0.1 eV.", "A label such as Zn1 counts that element's sites, in the structure's order.", "The formation energy is relative to fcc Cu and hcp Zn."], "structure": {"cell": {"a": 8.58, "b": 4.08, "c": 5.021, "beta": 125.15}, "sites": [["Cu", "2a", 0, 0, 0], ["Zn", "2a", 0.0308, 0, 0.5249], ["Zn", "2a", 0.3269, 0, 0.1007], ["Zn", "2a", 0.3811, 0, 0.6542], ["Zn", "2a", 0.6789, 0, 0.33]], "relaxed_in": "r²SCAN", "before_relaxation": {"source": "a calculated one from the Alexandria database", "space_group": "Cm", "cell": {"a": 8.682, "b": 4.11, "c": 5.166, "beta": 125.17}, "sites": [["Cu", "2a", 0, 0, 0], ["Zn", "2a", 0.038, 0, 0.5275], ["Zn", "2a", 0.3284, 0, 0.1005], ["Zn", "2a", 0.3914, 0, 0.6596], ["Zn", "2a", 0.6841, 0, 0.333]]}}, "values": {"formation_energy_eV_per_atom": -0.02, "energy_above_hull_meV_per_atom": 52, "cohesive_energy_eV_per_atom": 1.98, "band_gap_eV": 0.0, "states_at_fermi_level_per_eV_per_atom": 0.22, "unenhanced_sommerfeld_coefficient_mJ_per_K2_per_mol_of_atoms": 0.51, "density_g_per_cm3": 7.51, "volume_Å3_per_atom": 14.37, "magnetic_order": "none", "dimensions_of_bonding": 3, "is_polar": true, "nearest_neighbours_Å": {"Cu–Zn": 2.49, "Zn–Zn": 2.52}, "neighbours": {"Cu": "10 Zn at 2.49 to 2.87 Å", "Zn1": "2 Cu at 2.49 and 2.55 Å and 9 Zn at 2.52 to 2.86 Å", "Zn2": "8 Zn at 2.52 to 2.96 Å and 3 Cu (1 at 2.55 and 2 at 2.74 Å)", "Zn3": "2 Cu at 2.49 Å and 8 Zn at 2.54 to 2.84 Å", "Zn4": "3 Cu (2 at 2.52 and 1 at 2.87 Å) and 9 Zn at 2.54 to 2.96 Å"}, "lowest_mixture_of_other_formulas": [{"formula": "CuZn7", "space_group": "P-6m2", "share_of_atoms": 0.629, "formation_energy_eV_per_atom": -0.048, "structure_is_from": "Alexandria"}, {"formula": "Cu17Zn35", "space_group": "P1", "share_of_atoms": 0.371, "formation_energy_eV_per_atom": -0.115, "structure_is_from": "the Materials Project"}], "energy_above_that_mixture_meV_per_atom": 52}, "notes_on_the_results": {"notes": ["DFT reaches this structure both by itself and after a learned potential has taken the relaxation's first steps. No distortion of lower symmetry was looked for, except any that an order of spins or orbitals brings, so the crystal may be unstable against one.", "Another structure of this formula, one from Alexandria in space group I4/m, lies 6 meV per atom below the crystal. That structure has a formation energy of −0.026 eV per atom and 13.3 Å³ per atom, and is listed with 5 atoms in its primitive cell. On its own mesh of k-points, that structure's gap is zero in r²SCAN.", "No lower state came from starting with parallel spins."]}, "run_times": {"relaxation_and_ground_state": ["The learned potential PET-MAD, first guess at the structure, which DFT may not use (5 atoms): 7 s on 4 vCPUs (AMD EPYC).", "r²SCAN single point, 6 runs (5 atoms): from 7 s (480 k-points, light settings) to 19 s (1,152 k-points) on 4 vCPUs (Intel Xeon), summing to 71 s.", "r²SCAN relaxation, 2 runs (5 atoms): 14 s (576 k-points, 6 steps) and 15 s (1,152 k-points, 5 steps) on 16 vCPUs (Intel Xeon).", "r²SCAN relaxation (5 atoms, 192 k-points, 5 steps): 11 s on 4 vCPUs (Intel Xeon).", "r²SCAN single point with band energies (5 atoms, 600 k-points, bands at 777 k-points): 14 s on 16 vCPUs (Intel Xeon).", "Together these used 17 vCPU-minutes."]}}